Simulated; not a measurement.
{"formula": "Fe2P5O16", "space_group": "P2/c", "property": "relaxed structure and formation energy", "method": {"name": "r²SCAN+U (U = 2.5 eV on Fe)", "program": "dft", "known_error": "On oxides and halides with a U in our tests, it missed measured formation enthalpies by 0.03 eV per atom and volumes by 1% on average. Its competing phases and elements may have used any of our builds. Put on one zero, their energies agreed within 0.13 meV per atom in nine of ten, but about one magnetic run in fifty ended in another state."}, "notes": ["A learned potential took the relaxation's first steps, and DFT finished it. No distortion of lower symmetry was looked for, except any that an order of spins or orbitals brings, so the crystal may be unstable against one.", "The hull is built from a list of measured and predicted phases of these elements, in the same method. Most of those were relaxed by a learned potential and then loosely by DFT, which in a few left the potential's cell as it was.", "The energies of the metals with a U, and of O₂, F₂ and Cl₂, each have a shift that is fitted to measured formation enthalpies.", "The states at the Fermi level are averaged over about 0.1 eV.", "A label such as P1 counts that element's sites, in the structure's order.", "The formation energy is relative to Fe's fitted energy, black P (measured enthalpies usually start from red P or else from white P, which lies higher) and O₂'s fitted energy.", "Our list of phases has no other structure of this formula, so none was compared.", "The relaxed crystal is itself among the listed phases, one from the Materials Project.", "r²SCAN+U can choose the wrong magnetic order, or give one to a crystal that really has none."], "caution": "Some of these results are doubtful; see the notes after them.", "structure": {"cell": {"a": 5.028, "b": 6.733, "c": 18.758, "beta": 90.38}, "sites": [["Fe", "4g", 0.2495, 0.1827, 0.4068], ["P", "2e", 0, 0.261, 0.25], ["P", "4g", 0.2408, 0.1278, 0.578], ["P", "4g", 0.261, 0.4623, 0.1312], ["O", "4g", 0.0428, 0.0534, 0.9305], ["O", "4g", 0.0654, 0.3626, 0.0829], ["O", "4g", 0.1473, 0.1431, 0.3048], ["O", "4g", 0.2019, 0.4092, 0.2127], ["O", "4g", 0.2179, 0.3065, 0.6347], ["O", "4g", 0.3437, 0.2152, 0.509], ["O", "4g", 0.425, 0.0212, 0.1122], ["O", "4g", 0.4499, 0.4251, 0.3821]], "relaxed_in": "r²SCAN+U (U = 2.5 eV on Fe)", "before_relaxation": {"source": "a calculated one from the Materials Project", "space_group": "P2/c", "cell": {"a": 5.148, "b": 6.849, "c": 18.979, "beta": 90.41}, "sites": [["Fe", "4g", 0.2601, 0.1827, 0.406], ["P", "2e", 0, 0.2621, 0.25], ["P", "4g", 0.2339, 0.1287, 0.5781], ["P", "4g", 0.2467, 0.4627, 0.1303], ["O", "4g", 0.0441, 0.0534, 0.9275], ["O", "4g", 0.0448, 0.3694, 0.0834], ["O", "4g", 0.1539, 0.1488, 0.3035], ["O", "4g", 0.1957, 0.4105, 0.2117], ["O", "4g", 0.2116, 0.3068, 0.6346], ["O", "4g", 0.3358, 0.2131, 0.5092], ["O", "4g", 0.4215, 0.0162, 0.1117], ["O", "4g", 0.4731, 0.4207, 0.3858]]}}, "values": {"formation_energy_eV_per_atom": -2.196, "energy_above_hull_meV_per_atom": 43, "band_gap_eV": 0.0, "states_at_fermi_level_per_eV_per_atom": 0.21, "unenhanced_sommerfeld_coefficient_mJ_per_K2_per_mol_of_atoms": 0.49, "density_g_per_cm3": 2.73, "volume_Å3_per_atom": 13.8, "magnetic_order": "ferromagnetic", "kind_of_order_is_decided_in_this_method": false, "net_moment_μB_per_formula_unit": 9.0, "dimensions_of_bonding": 3, "is_polar": false, "nearest_neighbours_Å": {"P–O": 1.49, "Fe–O": 1.95}, "neighbours": {"Fe": "6 O at 1.95 to 2.00 Å [FeO₆ octahedron, angles 86 to 93°]", "P1, P2 and P3": "4 O at 1.49 to 1.61 Å", "O1, O2, O3, O6, O7 and O8": "1 P at 1.49 to 1.52 Å and 1 Fe at 1.95 to 2.00 Å (P–O–Fe 132 to 142°)", "O4 and O5": "2 P at 1.57 to 1.61 Å (133 to 135° apart)"}, "lowest_mixture_of_other_formulas": [{"formula": "FeP3O9", "space_group": "Cc", "share_of_atoms": 0.754, "formation_energy_eV_per_atom": -2.302, "structure_is_from": "the Materials Project"}, {"formula": "Fe4(P2O7)3", "space_group": "P2_1/c", "share_of_atoms": 0.225, "formation_energy_eV_per_atom": -2.243, "structure_is_from": "the Materials Project"}, {"formula": "O2", "share_of_atoms": 0.022}], "energy_above_that_mixture_meV_per_atom": 43}, "notes_on_the_results": {"notes": ["Through its 6 O, Fe shares corners with 6 P. Through their 4 O, P1 and P3 each share corners with 2 Fe and 2 P (P–O–P 133 to 135°). Through its 4 O, P2 shares corners with 3 Fe and 1 P (P–O–P 135°).", "The magnetic order is undecided, since the lowest states are too close to rank with confidence.", "Occupations of the d shells' natural orbitals, out of 1 for each spin, with U = 2.5 eV on Fe: Fe, majority 0.99 × 3, 0.98, 0.95 and minority 0.24, 0.22, 0.09 × 2, 0.08.", "The electrons with a U may settle in several states, and this is the lowest that a search found in this cell.", "Its Fermi level lies about 0.2 eV below a gap of about 2.6 eV, with 2 holes between them for every 46 atoms. A functional without exact exchange, or a high symmetry, can spread out a carrier that the real crystal traps.", "The crystal comes out as a metal with its U, which suits insulators: a U favours moments, and an order of charges or orbitals that would open a gap can be missed."]}, "run_times": {"relaxation_and_ground_state": ["The learned potential PET-OMat, first guess at the structure, which DFT may not use (46 atoms): 12 s on 4 vCPUs (AMD EPYC).", "r²SCAN+U single point, 29 runs: from 10 s (46 atoms, 12 k-points, spin-polarised, light settings) to 4.7 min (46 atoms, 192 k-points, spin-polarised) on 16 vCPUs (AMD EPYC), summing to 23 min.", "r²SCAN+U search for the lowest filling of the orbitals, 2 runs (46 atoms, 9 k-points, spin-polarised, light settings): 20 to 45 s each on 16 vCPUs (AMD EPYC).", "r²SCAN+U relaxation, 5 runs (spin-polarised): from 1.7 min (46 atoms, 60 k-points, 8 steps) to 3.0 min (46 atoms, 60 k-points, 6 steps) on 16 vCPUs (AMD EPYC), summing to 11 min.", "r²SCAN+U single point with band energies, 2 runs (46 atoms, 192 k-points, spin-polarised): 92 s (bands at 15 k-points) and 3.4 min (bands at 135 k-points) on 16 vCPUs (AMD EPYC).", "Together these used 11 vCPU-hours."]}}